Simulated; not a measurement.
{"formula": "AgO", "space_group": "I4_1/a", "property": "band gap under pressure", "method": {"name": "r²SCAN, from cells of slightly less and more volume with the shape and atoms relaxed, at 0 K", "program": "dft", "known_error": "In our tests of r²SCAN on nine mostly stiff crystals without moments, the gap's dE/d ln V was on average 1.0 eV from the measured one and its dE/dP 7 meV per GPa, though a soft crystal's error per GPa can be many times that."}, "caution": "Some of these results are doubtful; see the notes after them.", "values": {"gap_slope_with_pressure_meV_per_GPa": -28.3, "gap_slope_with_log_volume_eV": 2.32, "least_direct_gap_slope_with_log_volume_eV": 0.21, "hydrostatic_bulk_modulus_GPa": 81.8}, "structure": {"origin_choice": 2, "cell": {"a": 6.829, "c": 9.225}, "sites": [["Ag", "8c", 0, 0, 0], ["Ag", "8d", 0, 0, 0.5], ["O", "16f", 0.0836, 0.009, 0.2112]], "relaxed_in": "r²SCAN", "starting_structure": "a measured one from the Crystallography Open Database"}, "ground_state": {"method": "r²SCAN", "program": "dft", "energy_above_hull_meV_per_atom": 0, "band_gap_eV": 0.24, "magnetic_order": "none"}, "notes_on_the_results": {"notes": ["With 1% less and more volume (steps of 0.01 in ln V), and the shape and atoms relaxed, the pressure changes by +0.84 and −0.80 GPa, which is a bulk modulus of 81.8 GPa. Each 1% of volume changes a by 0.26% and c by 0.47%.", "The r²SCAN gap changes by −24 meV when squeezed and by +23 meV when stretched, so dE/d ln V is 2.32 eV and dE/dP is −28.3 meV per GPa.", "The least direct gap changes by −3 meV when squeezed and by +2 meV when stretched, so its dE/d ln V is 0.21 eV and its dE/dP is −2.5 meV per GPa.", "A slope of under 1 eV in the volume is within the method's error, so even its sign is unsure.", "The remaining notes are on the crystal's structure and ground state.", "In r²SCAN, a gap as narrow as this crystal's is often half the real one, or less."]}, "run_times": {"this_property": ["r²SCAN relaxation in a fixed cell, 7 runs (16 atoms, 192 k-points): from 7 s (1 step) to 16 s (4 steps) on 16 vCPUs (AMD EPYC), summing to 77 s.", "r²SCAN single point with band energies, 3 runs (16 atoms, 5×5×5 k-mesh, bands at 81 k-points): 8 to 11 s each on 16 vCPUs (AMD EPYC), summing to 28 s.", "Together these used 28 vCPU-minutes."]}}